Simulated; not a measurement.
{"formula": "Sc4Ir2Ga", "space_group": "R-3m", "property": "relaxed structure and formation energy", "method": {"name": "r²SCAN", "program": "dft", "known_error": "On alloys and other crystals with few anions or none in our tests, it missed measured formation enthalpies by 0.05 eV per atom and volumes by 1.5% on average. Its competing phases and elements may have used any of our builds. Put on one zero, their energies agreed within 0.13 meV per atom in nine of ten, but about one magnetic run in fifty ended in another state."}, "notes": ["A learned potential took the relaxation's first steps, and DFT finished it. No distortion of lower symmetry was looked for, except any that an order of spins or orbitals brings, so the crystal may be unstable against one.", "The values with spin–orbit coupling rest on a further run, with no atom moved. All the others leave it out.", "The hull is built from a list of measured and predicted phases of these elements, in the same method. Most of those were relaxed by a learned potential and then loosely by DFT, which in a few left the potential's cell as it was.", "In our tests the cohesive energies of 22 transition metals missed by 0.4 eV per atom on average, and a compound carries its elements' errors in proportion.", "The states at the Fermi level are averaged over about 0.1 eV.", "A label such as Sc1 counts that element's sites, in the structure's order.", "The formation energy is relative to hcp Sc (ferromagnetic in r²SCAN, unlike the real metal; the moments lower that metal by about 40 meV per Sc atom), fcc Ir and α-Ga.", "Our list of phases has no other structure of this formula, so none was compared."], "structure": {"cell": {"a": 4.589, "c": 21.971}, "sites": [["Sc", "6c", 0, 0, 0.1303], ["Sc", "6c", 0, 0, 0.3825], ["Ir", "6c", 0, 0, 0.2534], ["Ga", "3a", 0, 0, 0]], "relaxed_in": "r²SCAN", "before_relaxation": {"source": "a calculated one from the Alexandria database", "space_group": "R-3m", "cell": {"a": 4.607, "c": 22.13}, "sites": [["Sc", "6c", 0, 0, 0.1302], ["Sc", "6c", 0, 0, 0.3825], ["Ir", "6c", 0, 0, 0.2533], ["Ga", "3a", 0, 0, 0]]}}, "values": {"formation_energy_eV_per_atom": -0.873, "energy_above_hull_meV_per_atom": 21, "cohesive_energy_eV_per_atom": 5.62, "band_gap_eV": 0.0, "states_at_fermi_level_per_eV_per_atom": 0.5, "unenhanced_sommerfeld_coefficient_mJ_per_K2_per_mol_of_atoms": 1.17, "density_g_per_cm3": 7.88, "volume_Å3_per_atom": 19.08, "magnetic_order": "none", "formation_energy_with_spin_orbit_eV_per_atom": -0.867, "band_gap_with_spin_orbit_eV": 0.0, "states_at_fermi_level_with_spin_orbit_per_eV_per_atom": 0.51, "dimensions_of_bonding": 3, "is_polar": false, "nearest_neighbours_Å": {"Sc–Ir": 2.7, "Sc–Ga": 2.86}, "neighbours": {"Sc1": "4 Ir (1 at 2.70 and 3 at 2.87 Å), 1 Ga at 2.86 Å and 6 Sc (3 at 3.09 and 3 at 3.19 Å)", "Sc2": "4 Ir (3 at 2.73 and 1 at 2.84 Å), 3 Ga at 2.86 Å and 6 Sc (3 at 3.19 and 3 at 3.42 Å)", "Ir": "8 Sc at 2.70 to 2.87 Å and 3 Ga at 3.18 Å", "Ga": "8 Sc at 2.86 Å and 6 Ir at 3.18 Å"}, "lowest_mixture_of_other_formulas": [{"formula": "ScIr", "space_group": "Pm-3m", "share_of_atoms": 0.49, "formation_energy_eV_per_atom": -1.122, "structure_is_from": "the Materials Project"}, {"formula": "Sc3Ga2", "space_group": "I4/mcm", "share_of_atoms": 0.357, "formation_energy_eV_per_atom": -0.643, "structure_is_from": "the Materials Project"}, {"formula": "Sc11Ir4", "space_group": "Fm-3m", "share_of_atoms": 0.153, "formation_energy_eV_per_atom": -0.746, "structure_is_from": "the Materials Project"}], "energy_above_that_mixture_meV_per_atom": 21}, "notes_on_the_results": {"notes": ["The relaxed crystal is itself among the listed phases, one from Alexandria.", "No lower state came from starting with parallel spins."]}, "run_times": {"relaxation_and_ground_state": ["The learned potential PET-MAD, first guess at the structure, which DFT may not use (7 atoms): 18 s on 4 vCPUs (AMD EPYC).", "r²SCAN single point, 5 runs (7 atoms): from 7 s (256 k-points, light settings) to 16 s (864 k-points) on 4 vCPUs (AMD EPYC), summing to 57 s.", "r²SCAN relaxation (7 atoms, 256 k-points, 5 steps): 13 s on 4 vCPUs (AMD EPYC).", "r²SCAN single point with band energies (7 atoms, 392 k-points, bands at 168 k-points): 21 s on 4 vCPUs (AMD EPYC).", "r²SCAN single point with density of states (7 atoms, 196 k-points, 1,568-point k-mesh for the density of states): 11 s on 4 vCPUs (AMD EPYC).", "r²SCAN+SOC single point with density of states (7 atoms, 196 k-points, 1,568-point k-mesh for the density of states): 23 s on 16 vCPUs (AMD EPYC).", "Together these used 14 vCPU-minutes."]}}